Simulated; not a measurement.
{"formula": "Ag2CoSn3Se8", "space_group": "R-3m", "property": "magnetic ground state among collinear orders", "method": {"name": "r²SCAN", "program": "dft", "known_error": "On metals of V to Ni other than oxides and halides in our tests, it told rightly whether a magnet has a net moment or is an antiferromagnet in 82 of 96, made strong magnets' net moments 14% too large on average, and gave moments to 13 of 22 that have no magnetic order. Its competing phases and elements may have used any of our builds. Put on one zero, their energies agreed within 0.13 meV per atom in nine of ten, but about one magnetic run in fifty ended in another state."}, "notes": ["The moments are spins alone, and a site's is that within a sphere whose radius is about 0.4 of its atom's shortest bond.", "The values with spin–orbit coupling rest on a further run, with no atom moved and the spins started along c. All the others leave it out.", "The polarisation is averaged over about 0.1 eV.", "Moments that are too large can reverse the polarisation's sign, as they do in iron.", "Without a U, r²SCAN can turn an insulating sulfide or selenide with moments into a metal, as r²SCAN did GaV₄S₈ in our tests, though most such metals had no gap in HSE06 either.", "r²SCAN can give a metal moments that are too large, or that the real one lacks, and can choose the wrong order."], "caution": "Some of these results are doubtful; see the notes after them.", "values": {"magnetic_order": "ferromagnetic", "kind_of_order_is_decided_in_this_method": true, "net_moment_μB_per_formula_unit": 1.0, "magnetisation_T": 0.034, "site_moments_μB": {"Co": 1.25}, "spin_polarisation_at_fermi_level_percent": 99, "with_spin_orbit": {"sizes_of_spin_moments_μB": {"Co": 1.25}, "net_spin_moment_μB_per_formula_unit": 0.98}, "without_it_on_the_same_k_points": {"sizes_of_spin_moments_μB": {"Co": 1.25}, "net_spin_moment_μB_per_formula_unit": 0.97}, "list_of_orders": [{"order": "parallel spins", "energy_meV_per_magnetic_atom": 0}, {"order": "spins opposed in all of the Co–Co pairs at 7.78 Å", "energy_meV_per_magnetic_atom": 12.0}, {"order": "spins opposed in 1/6 of the Co–Co pairs at 7.78 Å", "energy_meV_per_magnetic_atom": 24}, {"order": "spins opposed in 1/3 of the Co–Co pairs at 7.78 Å", "energy_meV_per_magnetic_atom": 38}]}, "structure": {"cell": {"a": 7.914, "c": 18.895}, "sites": [["Ag", "6c", 0, 0, 0.3912], ["Co", "3a", 0, 0, 0], ["Sn", "9d", 0.5, 0, 0.5], ["Se", "6c", 0, 0, 0.2483], ["Se", "18h", 0.1468, 0.8532, 0.0796]], "relaxed_in": "r²SCAN", "starting_structure": "a calculated one, made by putting other elements into a structure from the Materials Project or the Crystallography Open Database and relaxing it with the learned potential PET-OMat"}, "ground_state": {"method": "r²SCAN", "program": "dft", "energy_above_hull_meV_per_atom": 4}, "notes_on_the_results": {"notes": ["By their coarse meshes of k-points, the list's energies can be several meV off.", "This is the lowest state found from 11 collinear starts. The list's distances and energies, per Co, are from rougher runs with fewer k-points, on the structure relaxed from parallel spins. With the full k-points, and relaxed only where that promised a gain, the best other state lies 12.1 meV per Co higher. The list leaves out further states, from +73 up.", "The minority spin has a gap of 0.61 eV, with the Fermi level within 0.05 eV of its upper edge."]}}